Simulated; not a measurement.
{"formula": "Ni5HfO4(BO3)2", "space_group": "Pnma", "property": "magnetic ordering temperature, exchange couplings and magnons", "method": {"name": "r²SCAN+U (U = 2.4 eV on Ni) fit to collinear orders' energies, with a classical Monte Carlo", "program": "The DFT code and UppASD 6.0.2", "known_error": "On oxides and fluorides with a U it was mostly too low, and came within a quarter of the measured ordering temperature for 7 of 9 in our first test but only 1 of 11 in a second, where it gave 0.1 to 2 times the measured one, and it was far too high for a ferromagnetic iodide."}, "notes": ["The couplings are from the energies of collinear orders, with the relaxed crystal held. 21 runs were made, in cells of up to 144 atoms. The k-meshes have 8 to 12 points.", "The magnons are from linear spin-wave theory without anisotropy.", "The Curie–Weiss temperature is much rougher than an ordering temperature, and can have the wrong sign where couplings compete.", "A coupling's neighbours are the number of such pairs that an atom of its first site has, on average.", "With the same couplings, quantum spins S would have mean-field and Curie–Weiss temperatures (S + 1)/S times as large as these classical ones.", "With a U the couplings and magnons may still be too strong. Classical spins order too low, which can hide that in the temperature.", "An element's sites are numbered as they come in the structure.", "The values leave out spin–orbit coupling.", "The remaining notes are on the crystal's structure and ground state.", "In our tests on oxides of divalent Mn or Ni, the gap in r²SCAN with a U was mostly too narrow, by up to 1.8 eV.", "r²SCAN+U can choose the wrong magnetic order, or give one to a crystal that really has none."], "caution": "Some of these results are doubtful; see the notes after them.", "values": {"neel_temperature_K": 52, "mean_field_temperature_K": 140, "curie_weiss_temperature_K": -26, "model_keeps_the_order": true, "magnon_bandwidth_meV": 44, "fastest_magnon_speed_km_per_s": 3.9, "slowest_magnon_speed_km_per_s": 1.8, "mean_spins_with_what_they_induce_μB": {"Ni1": 2.0, "Ni2": 2.0, "Ni3": 2.0, "Ni4": 2.0}, "chief_couplings": [{"pair": "Ni4–Ni4", "distance_Å": 2.99, "neighbours": 1, "spins": "parallel", "J_meV": 3.8}, {"pair": "Ni4–Ni4", "distance_Å": 4.73, "neighbours": 2, "spins": "opposed", "J_meV": -1.5}, {"pair": "Ni1–Ni3", "distance_Å": 3.04, "neighbours": 2, "spins": "parallel", "J_meV": 1.8}, {"pair": "Ni2–Ni4", "distance_Å": 3.04, "neighbours": 2, "spins": "parallel", "J_meV": 2.3}, {"pair": "Ni2–Ni4", "distance_Å": 3.12, "neighbours": 2, "spins": "parallel", "J_meV": 2.0}, {"pair": "Ni1–Ni1", "distance_Å": 3.06, "neighbours": 2, "spins": "parallel", "J_meV": 2.9}, {"pair": "Ni3–Ni4", "distance_Å": 3.39, "neighbours": 2, "spins": "parallel", "J_meV": 1.2}, {"pair": "Ni2–Ni3", "distance_Å": 4.21, "neighbours": 2, "spins": "opposed", "J_meV": -17.5}]}, "structure": {"cell": {"a": 9.326, "b": 6.115, "c": 12.332}, "sites": [["Ni", "4a", 0, 0, 0], ["Ni", "4c", 0.0068, 0.25, 0.4977], ["Ni", "4c", 0.2619, 0.25, 0.386], ["Ni", "8d", 0.0009, 0.5056, 0.7169], ["Hf", "4c", 0.2397, 0.25, 0.8833], ["B", "4c", 0.2274, 0.25, 0.1439], ["B", "4c", 0.2772, 0.25, 0.6352], ["O", "4c", 0.1298, 0.25, 0.6401], ["O", "4c", 0.1517, 0.25, 0.2392], ["O", "4c", 0.1533, 0.25, 0.0451], ["O", "4c", 0.3521, 0.25, 0.7335], ["O", "4c", 0.3534, 0.25, 0.5399], ["O", "4c", 0.3752, 0.25, 0.1428], ["O", "8d", 0.1019, 0.4984, 0.8559], ["O", "8d", 0.1116, 0.5054, 0.4239]], "relaxed_in": "r²SCAN+U (U = 2.4 eV on Ni)", "starting_structure": "a measured one from the Crystallography Open Database"}, "ground_state": {"method": "r²SCAN+U", "program": "dft", "energy_above_hull_meV_per_atom": 0, "magnetic_order": "antiferromagnetic"}, "notes_on_the_results": {"notes": ["They are fitted to E = −Σ J e·e over pairs of unit vectors, so a positive J favours parallel spins. There are 16 couplings, out to 4.8 Å, which take in those of longer bonds. Of the couplings, 8 are too small to tell from none, and taken as none. The fit misses the energies by 0.74 meV per spin, where those energies span 20 meV per spin. So large a misfit could hide weak couplings that matter, so the results are rough.", "All of one atom's couplings add up to: Ni1 +9.49, Ni2 +43.6, Ni3 +40.9, Ni4 +12.3 meV. In such a sum each counts as positive where it favours this order. In the model, parallel spins lie 15 meV per spin above this order, with the structure held.", "In the model this order is stable against every small turn, so no spiral, canting or other order lies lower.", "Near its ordering temperature its more weakly coupled spins have lost most of their order, which loosens the ties among the rest. So that temperature is from a second Monte Carlo, on a larger sample that is shaped for the stiffness left there. It is only an estimate, and may be the temperature at which the order spreads across one of that sample's layers."]}, "run_times": {"this_property": ["r²SCAN+U single point, 21 runs (spin-polarised): from 19 s (72 atoms, 12 k-points) to 2.2 min (144 atoms, 8 k-points) on 16 vCPUs (AMD EPYC), summing to 15 min.", "UppASD, classical Heisenberg Monte Carlo temperature scan with the model's ground state and spin waves (20 spins and 56 couplings per cell, supercells of some thousands of spins): 19 s on 16 vCPUs (Intel Xeon).", "UppASD, classical Heisenberg Monte Carlo temperature scan on a larger sample (a supercell of some tens of thousands of spins): 2.9 min on 16 vCPUs (AMD EPYC).", "Together these used 4.8 vCPU-hours."]}}